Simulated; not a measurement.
{"formula": "Ag2BeSiO4", "space_group": "Pca2_1", "property": "spin–orbit splittings at the band edges", "method": {"name": "r²SCAN with spin–orbit coupling", "program": "dft", "known_error": "In our tests on 11 semiconductors with no atom heavier than tellurium, r²SCAN's split-off energies were typically 5% under the measured ones (in Carrier and Wei, arXiv:cond-mat/0403409), while its gaps are usually too narrow, and its spin splittings have had only one test against measurement (Sakano et al., arXiv:1205.3005)."}, "notes": ["The bands, and so the gap, were made self-consistent with spin–orbit coupling, with no atom moved.", "The remaining notes are on the crystal's structure and ground state.", "r²SCAN puts Cu's and Ag's filled d levels too high, so such a compound's gap is typically 0.8 to 1.5 eV too narrow, and can close."], "values": {"r²SCAN_gap_without_the_coupling_eV": 1.23, "r²SCAN_gap_with_the_coupling_eV": 1.2, "valence_top_at": "Γ", "conduction_bottom_at": "Γ", "valence_spin_splitting_meV": 0, "valence_spin_splitting_coefficient_α_eV_Å": "under 0.05", "conduction_spin_splitting_meV": 0, "conduction_spin_splitting_coefficient_α_eV_Å": "under 0.05"}, "structure": {"cell": {"a": 10.041, "b": 4.912, "c": 14.408}, "sites": [["Ag", "4a", 0.0056, 0.0174, 0], ["Ag", "4a", 0.0073, 0.5003, 0.3813], ["Ag", "4a", 0.2433, 0.0108, 0.6297], ["Ag", "4a", 0.2401, 0.5018, 0.7493], ["Be", "4a", 0.0053, 0.0327, 0.2505], ["Be", "4a", 0.2393, 0.4909, 0.5057], ["Si", "4a", 0.0095, 0.5334, 0.1312], ["Si", "4a", 0.2435, -0.0077, 0.8766], ["O", "4a", 0.0078, 0.7884, 0.6554], ["O", "4a", 0.0079, 0.2879, 0.7258], ["O", "4a", 0.1046, 0.3717, 0.5564], ["O", "4a", 0.1145, 0.8709, 0.821], ["O", "4a", 0.1496, 0.1018, 0.2996], ["O", "4a", 0.1578, 0.5905, 0.0876], ["O", "4a", 0.1959, 0.2441, 0.9434], ["O", "4a", 0.1938, 0.7468, 0.4393]], "relaxed_in": "r²SCAN", "starting_structure": "a calculated one from the Materials Project"}, "ground_state": {"method": "r²SCAN", "program": "dft", "energy_above_hull_meV_per_atom": 26, "magnetic_order": "none"}, "notes_on_the_results": {"notes": ["Without the coupling, neither edge is a threefold level that lies clear of the other bands, so no split-off energy is given.", "Spins at the valence edge: the band's two branches lie within 1 meV of each other. Near Γ they have no splitting that is linear in k, or one with a coefficient under 0.05 eV Å. The fit gives about 0.019, which is too small to be resolved here.", "Spins at the conduction edge: the band's two branches lie within 1 meV of each other. Near Γ they have no splitting that is linear in k, or one with a coefficient under 0.05 eV Å."]}, "run_times": {"this_property": ["r²SCAN+SOC single point with band energies (64 atoms, 16 k-points, with a search for the band edges over many further k-points): 9.1 min on 16 vCPUs (AMD EPYC)."]}}